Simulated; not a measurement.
{"formula": "CoPt4", "space_group": "R-3m", "property": "Bader charges", "method": {"name": "r²SCAN, with Bader's analysis of the density", "program": "our DFT code", "known_error": "In our tests on over 100 crystals, our DFT code's and VASP's mean charges of an element differed by 0.01 e in the median, and by about 0.3 e at most, in perchlorates, where our DFT code's match a calculation with all the electrons."}, "notes": ["Sites are numbered by element in the order of the structure's list, and are given only where an element's atoms differ by 0.05 e or more.", "A Bader charge is not an oxidation state: in a salt it's usually smaller, and in an alloy it also counts how the atoms share the space.", "Our own script averages the atoms' charges, and gives any maximum of the density on a bond between two like atoms of a non-metal or metalloid to those atoms.", "Electrons between the atoms, as in an electride, count as an atom's unless the density has a maximum there.", "The values leave out spin–orbit coupling.", "The remaining notes are on the crystal's structure and ground state.", "r²SCAN puts the magnetic metals Cr, Fe and Co too low in energy beside many of their compounds, so one that has been made can seem unstable, most of all where that element is among its competing phases.", "r²SCAN can give a metal moments that are too large, or that the real one lacks, and can choose the wrong order."], "caution": "The crystal's structure or ground state is in some doubt; see the notes after the results.", "structure": {"cell": {"a": 2.734, "c": 33.827}, "sites": [["Co", "3a", 0, 0, 0], ["Pt", "6c", 0, 0, 0.2015], ["Pt", "6c", 0, 0, 0.3945]], "relaxed_in": "r²SCAN", "starting_structure": "a calculated one from the Alexandria database"}, "values": {"mean_charges_e": {"Co": 0.56, "Pt": -0.14}, "charges_of_unlike_sites_e": {"Pt1": -0.03, "Pt2": -0.25}, "mean_basin_volumes_Å3": {"Co": 10.4, "Pt": 15.6}}, "ground_state": {"method": "r²SCAN", "program": "our DFT code", "energy_above_hull_meV_per_atom": 54, "magnetic_order": "antiferromagnetic", "kind_of_order_is_decided_in_this_method": false}, "notes_on_the_results": {"notes": ["The remaining notes are on the crystal's structure and ground state.", "Another structure of this formula, one from Alexandria in space group I4/mmm, lies 21 meV per atom below the crystal.", "The magnetic order is undecided, since the lowest states are too close to rank with confidence."]}, "run_times": {"this_property": ["Our DFT code, r²SCAN single point with Bader charges (10 atoms, 784 k-points, spin-polarised): 32 s on 16 vCPUs (AMD EPYC)."]}}